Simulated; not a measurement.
{"fragment": "CHCHCHCHCH", "formula": "C5H5", "face": "Ni(111)", "about": "Part of a network of reactions for the thermal atomic layer deposition of Ni on itself. The slab was cut from the crystal at rev-vdW-DF2's lattice (a = 3.497 Å), and is 6.1 Å thick, with its lowest 50% of atoms held. It's a magnet in rev-vdW-DF2, with up to 0.7 μB on an atom, and the learned potentials that proposed its structures take no spin. In rev-vdW-DF2's tests of this slab with Cl, CO and an adatom, a finer k-mesh than the energies' moved an energy of adsorption by up to 0.01 eV (0.8%), a wider cell (where the site was the same) by 0.007 eV (0.4%), and more held layers by 0.01 eV (0.6%), where the percentages are of those energies' mean size. r²SCAN+rVV10 makes the clean slab a stronger magnet than rev-vdW-DF2 does (0.81 μB an atom against 0.65), and can stand apart on it: counted from CH₄ and H₂, it puts a C atom 0.48 eV higher, against at most 0.13 on the pure metals without spin.", "method": "Plane-wave PAW DFT. rev-vdW-DF2 made the structures and vibrations, from starts that learned potentials proposed, and r²SCAN+rVV10, optB88-vdW and RPBE are single points on those structures. optB88-vdW is close kin to rev-vdW-DF2, so their agreement shows little, and RPBE has no dispersion, so it binds large fragments too weakly. A star marks what is adsorbed. Each fragment is alone in its cell on a clean face, where a film that grows is crowded and rough. Energies are electronic, with no zero-point energy unless they say so. The slab is Ni64, with its lowest 32 atoms held, in a cell of 0.85 nm² by 22.5 Å, with a dipole correction. Its k-mesh is 2×2 shifted for structures and 3×3 shifted for energies, which are extrapolated from a Gaussian smearing of 0.2 eV. Each energy had a search for lower electronic states. rev-vdW-DF2's also tested for a magnet, and the other methods have spin only where it found one. Free molecules and solids were relaxed in rev-vdW-DF2 too, in cells and meshes of their own, and each method has one cutoff for them and the slab. Atoms count as bonded within 1.22 times the sum of their covalent radii plus 0.1 Å, and hollows of different stacking aren't told apart. Wavenumbers are with the slab held still, so by the reduced mass the stretch of a bond to one of its atoms is too low, by up to about half where that atom is much the lighter.", "search": "The learned potential PET-MAD relaxed 112 starts, which were made by docking it at random sites. It then tried 96 changes to the lowest. Another learned potential relaxed 144 more starts. DFT relaxed 5 of the proposed structures.", "known_errors": ["Against 9 binding energies of H, O and small molecules on Ru, Rh and Ir, derived from measurements, the mean absolute error was 0.33 eV (29% of the mean size) in rev-vdW-DF2, 0.49 (43%) in r²SCAN+rVV10, 0.33 (29%) in optB88-vdW and 0.29 (25%) in RPBE. In rev-vdW-DF2, all of them were too strong. RPBE's error is mostly that of NH₃ and two alkanes, which it binds too weakly or not at all. In rev-vdW-DF2, 7 differences between them of over 0.2 eV (0.61 on average) were 25% off, and 100% had the right sign. So rev-vdW-DF2 missed our pass mark (0.2 eV and 25%, with differences under 50% off and 85% right in sign). Trends between faces are barely tested. No measured case had a halogen, a precursor or a large ligand, or was on Mo or a compound.", "A random 75 early fragments were searched again, about three times as hard and from another seed. In rev-vdW-DF2 that found a state over 0.1 eV lower (3% of a mean formation energy) in 6 of them, by at most 0.8 eV. The larger ones among them had had about 50 to 65 starts on PET-MAD, where later ones have 112."], "first_starts_that_became_something_else_on_PET-MAD": {"(Cp)*": 9, "CHCHCHCCH* + H*": 2, "CCHCHCHC* + 2 H*": 1, "cyclo[CH(CHCH)CHCH]*": 1}, "formation_energy_eV": {"reaction": "5 CH4(g) → CHCHCHCHCH* + 7.5 H2(g)", "rev-vdW-DF2": 4.68, "r²SCAN+rVV10": 5.28, "optB88-vdW": 4.86, "RPBE": 6.82, "range": "2.14 eV, 40% of their mean size (0.60 eV without RPBE)", "signs": "agree"}, "in_rev-vdW-DF2": {"bonded": "C to 3 Ni (×2); C to 1 Ni (×3)", "bonds_to_the_slab_Å": {"C1–Ni(s)": [1.9, 1.96, 2.09], "C3–Ni(s)": [2.1], "C5–Ni(s)": [2.0], "C7–Ni(s)": [2.07], "C9–Ni(s)": [1.9, 1.98, 2.03]}, "own_bonds_Å": {"C1–C3": 1.44, "C3–C5": 1.46, "C5–C7": 1.46, "C7–C9": 1.44}, "bader_charge_e": -0.77, "bader_charges_e": {"C1": -0.37, "C3": -0.09, "C5": -0.1, "C7": -0.08, "C9": -0.38}, "work_function_eV": {"clean": 5.33, "with_it": 4.31}, "d_band_centre_of_the_bonded_atoms_when_clean_eV": -1.46, "moment_of_the_cell_μB": {"clean": 41.45, "with_it": 39.2}, "largest_move_of_a_slab_atom_Å": 0.22, "wavenumbers_cm-1": "80 181 277 319 342 364 423 455 489 505 658 682 730 772 785 860 894 950 1038 1057 1141 1169 1288 1342 1348 2748 2830 2983 2996 3042", "poses_and_their_eV_above_it_on_the_structures_mesh": [["C to 3 Ni (×2); C to 1 Ni (×3)", 0.0], ["C to 3 Ni (×3); C to 1 Ni (×2); H to 1 Ni", 0.03], ["C to 3 Ni (×2); C to 1 Ni (×2)", 0.08]], "structure_Å": "C1 0.00 0.00 1.43; H2 -0.82 -0.37 2.09; C3 0.81 1.08 1.93; H4 0.36 1.85 2.57; C5 2.26 0.99 2.05; H6 2.74 1.77 2.65; C7 2.95 -0.29 1.99; H8 3.80 -0.41 2.68; C9 2.34 -1.45 1.41; H10 2.41 -2.40 1.99; Ni(s) -1.38 -0.75 0.05; Ni(s) 1.03 -0.92 0.13; Ni(s) -0.10 1.41 0.07; Ni(s) 2.38 1.44 0.10; Ni(s) 3.62 -0.74 0.08; Ni(s) 2.39 -2.95 0.05"}, "run_times": ["a search for a fragment's poses with the learned potential PET-MAD (74 atoms): 480 s on 16 vCPUs (Intel Xeon).", "relaxations with a learned potential, and not DFT (74 atoms): 18 s on one shared H100.", "rev-vdW-DF2 relaxation of a slab, 6 runs (64 to 74 atoms): 78 to 619 s each on 16 vCPUs (AMD EPYC, Intel Xeon).", "rev-vdW-DF2 single point on a slab, with a search for lower electronic states, 4 runs (64 to 74 atoms): 144 to 389 s each on 16 vCPUs (AMD EPYC, Intel Xeon).", "r²SCAN+rVV10 single point on a slab, with a search for lower electronic states, 2 runs (64 to 74 atoms): 550 to 577 s each on 16 vCPUs (Intel Xeon).", "optB88-vdW single point on a slab, with a search for lower electronic states, 2 runs (64 to 74 atoms): 158 to 579 s each on 16 vCPUs (AMD EPYC, Intel Xeon).", "RPBE single point on a slab, with a search for lower electronic states, 2 runs (64 to 74 atoms): 108 to 316 s each on 16 vCPUs (AMD EPYC, Intel Xeon).", "rev-vdW-DF2 force constants of an adsorbate by finite differences in the DFT code, 2 runs (74 atoms): 663 to 2,995 s each on 16 vCPUs (AMD EPYC, Intel Xeon)."]}